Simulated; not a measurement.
{"formula": "Zr2SbP", "space_group": "P6_3/mmc", "property": "electron–phonon coupling and superconductivity", "method": {"name": "Harmonic phonons and their coupling to the electrons by linear response in r²SCAN, without spin–orbit coupling, and then the isotropic Eliashberg equations, with an assumed μ* of 0.13, the conventional value (arXiv:cond-mat/9604124), which we take at the phonons' root mean square energy", "program": "dft", "known_error": "In our tests on 39 superconductors it gave 0.3 to 5.5 times the measured transition temperature, and typically 1.3 times, on 20 its λ was typically 1.5 times the value inferred from experiment, and a few metals that hardly superconduct, or don't, got transitions of up to 12 K."}, "notes": ["The mesh of phonons stands for a supercell 12 Å wide. The electrons' smearing of 0.4 eV, with which the phonons were calculated, can hide a weak charge-density wave. For the sums over the Fermi surface, the phonons and their coupling were interpolated onto a much denser mesh.", "A transition temperature of zero means that none was found down to 0.1 K."], "values": {"electron_phonon_coupling_lambda": 0.15, "lambda_by_the_element_that_moves": {"Zr": 0.09, "Sb": 0.04, "P": 0.02}, "three_lowest_branches_share_of_lambda_percent": 16, "most_strongly_coupled_share_of_the_zone_that_gives_half_of_lambda_percent": 29, "superconducting_temperature_K": 0.0, "superconducting_temperature_at_other_mu_star_K": {"0.10": 0, "0.16": 0}, "superconducting_temperature_anisotropic_K": 0.0, "sommerfeld_coefficient_with_phonon_enhancement_mJ_per_K2_per_mol_of_formula_units": 2.9, "states_of_both_spins_at_fermi_level_per_eV_per_atom": 0.26, "plasma_energy_eV": 2.5, "root_mean_square_fermi_speed_1e6_m_per_s": 0.44, "coupling_weighted_logarithmic_mean_phonon_energy_meV": 18, "coupling_weighted_root_mean_square_phonon_energy_meV": 24, "lambda_times_mean_square_phonon_energy_meV2": 87, "phonon_energy_below_which_half_of_lambda_lies_meV": 20, "highest_phonon_energy_meV": 47}, "structure": {"cell": {"a": 3.843, "c": 13.328}, "sites": [["Zr", "4f", "1/3", "2/3", 0.6029], ["Sb", "2c", "1/3", "2/3", 0.25], ["P", "2a", 0, 0, 0]], "relaxed_in": "r²SCAN", "starting_structure": "a calculated one from the Materials Project"}, "ground_state": {"method": "r²SCAN", "program": "dft", "energy_above_hull_meV_per_atom": 0, "magnetic_order": "none"}, "notes_on_the_results": {"notes": ["With an eighth of the points on the mesh for the Fermi surface, λ comes out 8% higher. The density of states on the mesh for the Fermi surface is 3% below the converged one, so λ is probably about as much too low. The figure that is given for the states at the Fermi level is the converged one, and not the mesh's. The phonons' own mesh wasn't refined. The phonons were calculated directly at none of the wavevectors that would double the primitive cell, so an instability there could be missed."]}, "run_times": {"this_property": ["r²SCAN single point, 2 runs (8 atoms): 6 s (72 k-points) and 12 s (676 k-points) on 4 vCPUs (AMD EPYC).", "r²SCAN relaxation (8 atoms, 300 k-points, 3 steps): 11 s on 4 vCPUs (AMD EPYC).", "r²SCAN DFPT electron–phonon coupling with its ground state, Boltzmann resistivity and Eliashberg equations (8 atoms, 243 k-points, 9-point q-mesh, 4,608-point fine k- and q-mesh): 28 min on 16 vCPUs (AMD EPYC).", "Together these used 7.4 vCPU-hours."]}}